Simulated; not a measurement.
{"formula": "C8H8Cu2N8", "space_group": "P2_1/c", "property": "point defect", "of": {"defect": "H vacancy", "site": ["H", "4e", 0.0694, 0.0083, 0.8468]}, "method": {"name": "r²SCAN+rVV10 supercell at one k-point, searched from several starting structures in PBEsol, corrected for its size, and set against HSE06's band edges", "program": "VASP 6.6.1, with our DFT code for the band edges and the permittivity, and pydefect 0.10.1 for the correction"}, "notes": ["Charges from +3 to −1 were calculated, in a supercell of 104 atoms whose images lie 8.4 Å apart. There, at one mean-value k-point, away from Γ, VASP relaxed twelve defect structures with PBEsol, and then, with r²SCAN+rVV10, the best at each charge that the defect held. A relaxation stops, often at its first step in the second functional, once it is predicted to gain under 4 meV more in the first or 8 meV in the second, and that gain is counted. One that runs out of steps may have up to 50 meV left. The size correction (after Kumagai and Oba) uses a static permittivity of 3.6 to 3.9 by axis. Of three sites it is on the one that is lowest at a charge of +1, by 0.25 and 0.68 eV in PBEsol. Its other charges were started only there, and on another site its levels may differ. Of the four sites that H has, only three were calculated.", "The remaining notes are on the crystal's structure and ground state.", "The gap in r²SCAN+rVV10 is typically 20 to 30% too narrow, by our tests."], "caution": "Some of these results are doubtful; see the notes after them.", "values": {"host_band_gap_eV": 4.09, "stable_charges": [0, -1], "further_charges_may_be_stable": true, "transition_levels": [{"charges": "0/-1", "above_valence_band_eV": 2.71, "below_conduction_band_eV": 1.38}], "formation_energy_with_fermi_level_at_valence_band_top_eV": {"0": 1.55, "-1": 4.26}, "formation_energy_with_fermi_level_in_mid_gap_eV": 1.55, "growth_for_these_energies": {"chemical_potentials_from_elements_at_0_K_eV": {"H": -0.58}, "in_equilibrium_with": ["the phases into which the crystal would decompose, in its place", "elemental C", "solid C₃H₆N₆"]}, "opposite_growth": {"chemical_potentials_from_elements_at_0_K_eV": {"H": -0.44}, "in_equilibrium_with": ["the phases into which the crystal would decompose, in its place", "elemental C", "solid C₃H₆N₆", "solid NH₃ from the Materials Project"], "adds_to_formation_energy_eV": 0.14}, "unpaired_electrons": {"0": 1, "-1": 0}, "capture_of_a_carrier": {"charge_before": -1, "captures": "hole", "zero_phonon_line_eV": 2.71, "relaxation_energy_eV": 0.4, "mean_phonon_energy_meV": 108, "huang_rhys_factor": null, "classical_barrier_to_nonradiative_capture_eV": 3.32, "emission_peak_if_radiative_eV": 2.31, "emission_width_at_300_K_eV": 0.5}}, "structure": {"cell": {"a": 5.961, "b": 12.711, "c": 8.429, "beta": 118.93}, "sites": [["Cu", "4e", 0.038, 0.1526, 0.4962], ["C", "4e", 0.0302, 0.0286, 0.0878], ["C", "4e", 0.0597, 0.2461, 0.3364], ["C", "4e", 0.4382, 0.5622, 0.8049], ["C", "4e", 0.479, 0.1013, 0.2545], ["N", "4e", 0.0555, 0.2013, 0.7207], ["N", "4e", 0.2914, 0.5657, 0.1319], ["N", "4e", 0.304, 0.0234, 0.2118], ["N", "4e", 0.3176, 0.0388, 0.6004], ["H", "4e", 0.0227, 0.6115, 0.4368], ["H", "4e", 0.0694, 0.0083, 0.8468], ["H", "4e", 0.3504, 0.637, 0.8017], ["H", "4e", 0.4294, 0.1803, 0.202]], "relaxed_in": "r²SCAN+rVV10", "starting_structure": "a measured one from the Crystallography Open Database"}, "ground_state": {"method": "r²SCAN+rVV10", "program": "our DFT code", "energy_above_hull_meV_per_atom": 247, "magnetic_order": "none"}, "notes_on_the_results": {"notes": ["Aligned by the mean electrostatic potential, HSE06's valence-band top lies 0.82 eV below r²SCAN+rVV10's, and its conduction-band bottom 0.51 eV above r²SCAN+rVV10's, whose gap is 2.76 eV with the supercell's settings. Unless it is said below, a deep level stays put while those edges move, so its depth changes by that edge's shift.", "At a charge of 0, with one unpaired electron and 60% of the atoms' spin on one C, its nearest C (at first 1.09 Å away) moves about 0.5 Å outwards. At a charge of −1, one H atom nearby moves 1.0 Å, and then has 1 C at 1.08 Å, while 3 other H atoms move 0.6 to 0.7 Å.", "By these energies the crystal can't form from H₂ and N₂ at 1000 K and 1 bar (−0.71 eV for H and −1.03 eV for N), so, of the growths that its competing phases allow, the one that needs the least of those gases is taken, whether or not it is the best. These energies put the crystal 247 meV per atom above its competing phases of other formulas, so it is taken as level with them, which narrows the chemical potentials' range or fixes them.", "At a charge of −1 the defect can capture a hole from the valence-band top, which frees 2.71 eV. The atoms then move, by 1.8 amu^½ Å in mass-weighted distance, and give 0.40 eV to phonons, so the emission peaks at 2.31 eV. Of that relaxation, 0.10 eV is the correction for the cell's size, mostly for the ions' polarisation beyond it. The motion and its forces are only those within the cell. By the forces that set off that motion, the phonons' mean energy is 108 meV, and so the Huang–Rhys factor is 3.7. That makes the band 0.49 eV wide at half its height in the cold, and 0.50 eV at 300 K. The two states' parabolas cross 3.3 eV up, which is the classical barrier to capture without light. Any error in HSE06's gap passes into these energies. Stiff modes rule the phonons' mean energy, and far softer ones the atoms' motion, so that Huang–Rhys factor can't be trusted. The hole is taken from its band's edge, though by this method it first traps itself in this crystal, by 0.20 eV, which would lower the zero-phonon line by as much. In our tests in GaN, this method's emission peaks were 0.15 to 0.9 eV too low.", "A separate search, for the crystal's doping limits, found this defect lower, with a formation energy at the valence-band top of 3.52 eV at a charge of −1, though perhaps on another site. So a stable charge or a level may be missing or wrong here. The charge +1 would be stable if its energy weren't taken to move with the valence-band top from r²SCAN to HSE06. In our runs HSE06 gave about two thirds of such defects a positive charge, so any level near that band may be wrong, and +1 may be stable.", "With the Fermi level at the valence-band top, the formation energy is 3.13 eV at a charge of +1. By these runs that charge is never stable, and in a larger cell the defect may not keep it.", "No growth is in equilibrium with so unstable a crystal. Its own atoms' chemical potentials are on average 0.25 eV higher than those that are used, and one element's may be many times that, which would shift the formation energies, but not the levels.", "Only the nearest neighbours are listed, so longer bonds may be left out. HSE06 often makes so wide a gap too narrow, by a few tenths of an eV or, in the widest, by over 2 eV, so levels may lie further from one edge or both than is given, and one just inside the true gap may be missed. The edges' error also passes into the formation energies of charged states, and of those with a shallow or localised carrier."], "on_the_method": {"known_error": "This sort of defect wasn't checked systematically, but donors' levels deeper than 0.1 eV were 0.4 eV from measured ones on average, and anion vacancies' 0.6 eV; formation energies were 0.5 eV off for Schottky and Frenkel pairs, nearly all in halides, and a like calculation of neutral oxygen vacancies was 0.8 eV off."}}, "run_times": {"this_property": ["Our DFT code, r²SCAN single point, 2 runs (52 atoms): 8 s (24 k-points) and 11 s (90 k-points) on 16 vCPUs (AMD EPYC).", "Our DFT code, r²SCAN single point with band energies, 3 runs (52 atoms): from 10 s (24 k-points, bands at 22 k-points) to 23 s (24 k-points, bands at 60 k-points) on 16 vCPUs (AMD EPYC), summing to 43 s.", "Our DFT code, HSE06 single point with band energies (52 atoms, 24 k-points, bands at 4 k-points): 3.0 min on 32 vCPUs (AMD EPYC).", "Our DFT code, r²SCAN DFPT Γ-point phonons, permittivity and Born charges with their ground state (52 atoms, 40 k-points, further k-points of its own for the field's response): 3.8 min on 16 vCPUs (AMD EPYC).", "pydefect, finite-size charge corrections, 12 runs: 2 to 4 s each on 4 vCPUs, summing to 30 s.", "Its runs, timed or not, include those on the perfect crystal, and any on an element, but not those behind its hull of competing phases."]}}